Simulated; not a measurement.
{"formula": "YGaAl2", "space_group": "Cmcm", "property": "electric field gradients and quadrupole couplings", "method": {"name": "r²SCAN", "program": "dft", "known_error": "In our tests on 74 crystals, 83 quadrupole couplings of various elements lay typically 10% from the measured ones, and within 25% four times in five, though small ones can be far off."}, "notes": ["The gradients are for atoms at rest. Vzz is the tensor's principal value of largest size. A coupling is the size of eQVzz/h, for the isotope's tabulated quadrupole moment Q (Stone, IAEA, INDC(NDS)-0833, 2021)."], "caution": "Some of these results are doubtful; see the notes after them.", "structure": {"cell": {"a": 5.754, "b": 9.95, "c": 5.734}, "sites": [["Y", "4c", 0, 0.2503, 0.25], ["Ga", "4c", 0, 0.667, 0.25], ["Al", "8e", 0.2358, 0, 0]], "relaxed_in": "r²SCAN", "starting_structure": "a calculated one from the Alexandria database"}, "values": {"sites": {"Y": {"Vzz_1e21_V_per_m2": 0.63, "asymmetry": 0.55}, "Ga": {"Vzz_1e21_V_per_m2": 7.28, "asymmetry": 0.29, "isotope": "69Ga", "quadrupole_coupling_size_MHz": 30.1, "highest_NQR_line_MHz": 15.3}, "Al": {"Vzz_1e21_V_per_m2": -0.84, "asymmetry": 0.97, "isotope": "27Al", "quadrupole_coupling_size_MHz": 2.96, "highest_NQR_line_MHz": 0.788}}}, "ground_state": {"method": "r²SCAN", "program": "dft", "energy_above_hull_meV_per_atom": 129, "magnetic_order": "none"}, "notes_on_the_results": {"notes": ["By Löwdin's projections, Al's p orbital along the axis of Vzz holds 0.74 electrons, and the two across it 0.69 each on average. These counts move charge from anions to cations, so they compare only between sites with like neighbours, and to about 0.03 electron. In our tests an imbalance of under 0.2 electron followed the gradient poorly.", "At Y and Ga, a coarser mesh of k-points may change the gradient by up to a quarter, or by 0.04 × 10²¹ V/m² where it is small.", "Where the asymmetry is near 1, Vzz's sign and axis say little.", "The remaining notes are on the crystal's structure and ground state.", "Another structure of this formula, one from Alexandria in space group P4/mmm, lies 67 meV per atom below the crystal."]}, "run_times": {"this_property": ["r²SCAN single point with electric field gradients, 2 runs (8 atoms): 11 s (11×11×11 k-mesh) and 12 s (2,400 k-points) on 16 vCPUs (Intel Xeon).", "r²SCAN single point (8 atoms, 576 k-points): 34 s on 4 vCPUs (Intel Xeon).", "Together these used 8.4 vCPU-minutes."]}}